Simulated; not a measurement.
{"material": "HfO2 with Al on 3.12% of the cation sites and Nb on 3.12% of the cation sites, stress-free", "wanted": "its permittivity, stiffness and piezoelectric constants", "series": ["HfO2 with 1 X on cation sites and 1 Nb on cation sites, in a cell of 32 formula units, stress-free: the element X changes", "HfO2 with 1 Al on cation sites and 1 X on cation sites, in a cell of 32 formula units, stress-free: the element X changes", "HfO2 with n Al on cation sites and n Nb on cation sites, in a cell of 32 formula units, stress-free: the number n changes"], "method": "Plane-wave PAW DFT in our DFT code, at 0 K, in a neutral periodic cell of 32 formula units, Hf30AlNbO64, with a smooth cutoff centred at 570 eV (510 in HSE06). Structures were searched with the learned potential PET-MAD, and relaxed on the forces of r²SCAN+rVV10. The cations are in one fixed quasi-random arrangement. The search for the tetragonal phase leans against forms in which Hf and Zr lose their eighth bond, so such a form can lie lower. The cell's edges are relaxed and its angles held, but for the monoclinic one. Values in r²SCAN, PBEsol, LDA and HSE06 are each relaxed again in that functional, on its own lattice. Gaps are between the last filled and the first empty level on four k-points that include Γ, after a search for lower electronic states. Optical permittivities and Born charges are by perturbation theory, on k-points that our DFT code refines. The ions' harmonic response, the stiffness and the Berry phases are by finite differences on the k-point (¼, ¼, ¼), and in HSE06 on those four points.", "definitions": "Permittivities are relative and at fixed strain, stiffnesses are at fixed field, and piezoelectric constants are the proper ones. All are those of one domain, with no part from moving walls, hopping defects or a change of phase. Axes 1, 2 and 3 are x, y and z, which lie along or near each cell's a, b and c. In the polar phase a is the long axis, and c points along the polarisation as counted from the fluorite structure. The tetragonal phase has a cell like the fluorite's, and its fourfold axis is that of its largest shift, which is usually a. d33f is along c, with the plane across it clamped. A mean is a third of the trace. The effective polar frequency is that at which one vibration with all the Born charges' strength would give the ions' part of the permittivity. The shifts are means along axis 3, for a field or a strain along it, and linearity is tested only there. Coordinations are Hoppe's effective ones.", "known_errors": ["Mean errors of r²SCAN+rVV10 against measurements at room temperature, with marks that were set beforehand: monoclinic and polar fluorites' static permittivity, 17% on 4 values (mark 25%); bulk yttria-stabilised zirconia's static permittivity, 21% on 4 values (mark 20%) and 44% on 1 change with doping, which misses; doped tetragonal and cubic films' static permittivity, 41% on 6 values (mark 25%), which misses; yttria-stabilised zirconia's optical permittivity, 9% on 1 value (mark 10%).", "For HfO2 and its alloys alone, the sizes were off by these amounts: static permittivity −31 to +145% (8 values).", "For ZrO2 and its alloys alone, the sizes were off by these amounts: static permittivity −11 to +27% (6 values); optical permittivity +9% (1 value).", "Laboratories differ by up to about half on these permittivities. Stiffnesses, piezoelectric constants, strained films and uncompensated vacancies weren't checked against measurements.", "Against denser k-meshes, in one or two doped cells, the semilocal permittivities, stiffnesses and e33 moved by 0.2% at most, and the shears' e by under 2%, but the one k-point splits tetragonal HfO2's two equal principal values by up to 6%.", "In 16 polar cells VASP, along our DFT code's patterns of shifts, differed on average by 2.9% in the ions' part of ε33, 3.7% in e33 and 0.6% in C33.", "In 3 doped hafnias, the standard deviation between two or three quasi-random arrangements was 0 to 2% in the monoclinic phase's mean static permittivity, 1 to 5% in the polar one's, 18 to 39% in the tetragonal one's and 7 to 43% in e33.", "In 5 doped zirconias, the standard deviation between two or three quasi-random arrangements was 0 to 1% in the monoclinic phase's mean static permittivity, 1 to 10% in the polar one's, 2 to 7% in the tetragonal one's and 3 to 32% in e33."], "doubts": ["Some of these results are doubtful; see the notes after them."], "phases": {"polar orthorhombic (Pca2₁)": {"mean_static_permittivity": {"r²SCAN+rVV10": 21.8, "r²SCAN": 22.6, "PBEsol": 23.1, "LDA": 21.8, "HSE06": 21.9}, "static_permittivity_11_22_33": {"r²SCAN+rVV10": [19.1, 23.6, 22.6], "r²SCAN": [19.5, 24.7, 23.6], "PBEsol": [20.3, 25.5, 23.5], "LDA": [19.3, 24.0, 21.9], "HSE06": [18.8, 23.8, 23.0]}, "mean_optical_permittivity": {"r²SCAN+rVV10": 4.76, "r²SCAN": 4.73, "PBEsol": 5.17, "LDA": 5.19, "HSE06": 4.44}, "e33_C_per_m2": {"r²SCAN+rVV10": -1.49, "r²SCAN": -1.41, "PBEsol": -1.43, "LDA": -1.54, "HSE06": -1.45}, "e31_C_per_m2": {"r²SCAN+rVV10": -2.01, "r²SCAN": -2.37, "PBEsol": -1.94, "LDA": -1.57, "HSE06": -2.43}, "e32_C_per_m2": {"r²SCAN+rVV10": -1.61, "r²SCAN": -1.63, "PBEsol": -1.54, "LDA": -1.47, "HSE06": -1.58}, "e15_C_per_m2": {"r²SCAN+rVV10": -0.33, "r²SCAN": -0.41, "PBEsol": -0.32, "LDA": -0.24, "HSE06": -0.43}, "e24_C_per_m2": {"r²SCAN+rVV10": 0.65, "r²SCAN": 0.67, "PBEsol": 0.71, "LDA": 0.73, "HSE06": 0.58}, "d33_pm_per_V": {"r²SCAN+rVV10": -2.0, "r²SCAN": -1.6, "PBEsol": -2.0, "LDA": -2.5, "HSE06": -1.7}, "d31_pm_per_V": {"r²SCAN+rVV10": -4.0, "r²SCAN": -5.7, "PBEsol": -4.0, "LDA": -2.4, "HSE06": -6.2}, "d32_pm_per_V": {"r²SCAN+rVV10": -1.9, "r²SCAN": -1.7, "PBEsol": -1.8, "LDA": -1.8, "HSE06": -1.4}, "d15_pm_per_V": {"r²SCAN+rVV10": -3.5, "r²SCAN": -4.8, "PBEsol": -3.7, "LDA": -2.5, "HSE06": -5.2}, "d24_pm_per_V": {"r²SCAN+rVV10": 6.9, "r²SCAN": 7.3, "PBEsol": 8.2, "LDA": 7.9, "HSE06": 6.2}, "d33f_pm_per_V": {"r²SCAN+rVV10": -3.67, "r²SCAN": -3.47, "PBEsol": -3.69, "LDA": -3.83, "HSE06": -3.53}, "C11_C22_C33_GPa": {"r²SCAN+rVV10": [381, 409, 406], "r²SCAN": [349, 406, 407], "PBEsol": [366, 391, 388], "LDA": [410, 411, 402], "HSE06": [339, 412, 411]}, "C23_C13_C12_GPa": {"r²SCAN+rVV10": [132, 109, 143], "r²SCAN": [131, 98, 130], "PBEsol": [129, 109, 140], "LDA": [138, 126, 161], "HSE06": [130, 93, 127]}, "C44_C55_C66_GPa": {"r²SCAN+rVV10": [94, 93, 132], "r²SCAN": [92, 86, 127], "PBEsol": [87, 87, 125], "LDA": [92, 96, 135], "HSE06": [94, 83, 126]}, "Hill_bulk_and_shear_moduli_GPa": {"r²SCAN+rVV10": [218, 116], "r²SCAN": [208, 112], "PBEsol": [211, 109], "LDA": [230, 116], "HSE06": [205, 112]}, "gap_eV": {"r²SCAN+rVV10": 3.45, "r²SCAN": 3.45, "PBEsol": 3.05, "LDA": 3.06, "HSE06": 4.69}, "lattice_constants_A": {"r²SCAN+rVV10": [5.23, 5.0, 5.033], "r²SCAN": [5.249, 5.013, 5.048], "PBEsol": [5.227, 5.001, 5.031], "LDA": [5.179, 4.961, 4.986], "HSE06": [5.247, 5.016, 5.05]}, "what_explains_them_in_r²SCAN+rVV10": {"volume_per_cation_site_A3": 32.9, "density_g_per_cm3": 10.248, "by_element": {"Al": {"coordination": 5.5, "bond_A": 1.967, "bader_charge_e": 2.6, "mean_born_charge_e": 3.5, "shift_against_O_pm_per_MV_per_cm": 0.41, "shift_against_O_pm_per_percent_of_strain": -0.82}, "Hf": {"coordination": 6.7, "bond_A": 2.128, "bader_charge_e": 2.73, "mean_born_charge_e": 5.2, "shift_against_O_pm_per_MV_per_cm": 0.72, "shift_against_O_pm_per_percent_of_strain": -1.06}, "Nb": {"coordination": 6.5, "bond_A": 2.042, "bader_charge_e": 2.88, "mean_born_charge_e": 6.19, "shift_against_O_pm_per_MV_per_cm": 0.81, "shift_against_O_pm_per_percent_of_strain": -1.09}, "O": {"coordination": 3.4, "bond_A": 2.118, "bader_charge_e": -1.37, "mean_born_charge_e": -2.59}}, "largest_shear_stress_that_the_held_shape_leaves_GPa": 0.9, "anions'_mean_polar_shift_A": 0.274, "effective_polar_frequency_per_cm": 307, "ions'_part_of_the_permittivity_33": {"linear": 17.9, "between fields of ±1 MV/cm": 17.9}, "with_the_ions_clamped": {"e33_C_per_m2": 0.61, "C33_GPa": 458}, "ions'_part_of_e33_C_per_m2": {"linear": -2.1, "between strains of ±0.5%": -2.1}}}, "tetragonal (P4₂/nmc)": {"mean_static_permittivity": {"r²SCAN+rVV10": 48.2, "r²SCAN": 30.0, "PBEsol": 30.2, "LDA": 62.0, "HSE06": 22.6}, "static_permittivity's_principal_values": {"r²SCAN+rVV10": [17.4, 60.4, 66.7], "r²SCAN": [17.3, 24.2, 48.5], "PBEsol": [18.7, 24.9, 47.2], "LDA": [18.6, 78.8, 88.6], "HSE06": [15.8, 25.0, 27.0]}, "mean_optical_permittivity": {"r²SCAN+rVV10": 4.74, "r²SCAN": 4.65, "PBEsol": 5.08, "LDA": 5.22, "HSE06": 4.34}, "gap_eV": {"r²SCAN+rVV10": 3.81, "r²SCAN": 3.75, "PBEsol": 3.26, "LDA": 3.32, "HSE06": 5.18}, "lattice_constants_A": {"r²SCAN+rVV10": [5.196, 5.04, 5.05], "r²SCAN": [5.244, 5.057, 5.085], "PBEsol": [5.208, 5.044, 5.074], "LDA": [5.105, 4.994, 4.997], "HSE06": [5.249, 5.099, 5.07]}, "share_of_Hf_and_Zr_with_eight_bonds_of_those_that_vacancies_allow": {"r²SCAN+rVV10": 0.7, "r²SCAN": 0.3, "PBEsol": 0.3, "LDA": 1.0, "HSE06": 0.23}, "no_value": {"r²SCAN+rVV10": "It's unstable against some strain, so nothing that rests on its stiffness is given."}, "what_explains_them_in_r²SCAN+rVV10": {"volume_per_cation_site_A3": 33.06, "density_g_per_cm3": 10.2, "by_element": {"Al": {"coordination": 4.0, "bond_A": 1.817, "bader_charge_e": 2.59, "mean_born_charge_e": 3.24, "shift_against_O_pm_per_MV_per_cm": 5.28}, "Hf": {"coordination": 6.4, "bond_A": 2.124, "bader_charge_e": 2.74, "mean_born_charge_e": 5.24, "shift_against_O_pm_per_MV_per_cm": 2.57}, "Nb": {"coordination": 4.9, "bond_A": 1.956, "bader_charge_e": 2.86, "mean_born_charge_e": 6.11, "shift_against_O_pm_per_MV_per_cm": 11.99}, "O": {"coordination": 3.1, "bond_A": 2.105, "bader_charge_e": -1.37, "mean_born_charge_e": -2.6}}, "largest_shear_stress_that_the_held_shape_leaves_GPa": 0.4, "anions'_mean_tetragonal_shift_along_a_b_c_A": [0.31, 0.01, 0.03], "effective_polar_frequency_per_cm": 191, "ions'_part_of_the_permittivity_33": {"linear": 59.0, "between fields of ±1 MV/cm": 70.0}}}, "monoclinic (P2₁/c)": {"mean_static_permittivity": {"r²SCAN+rVV10": 17.8, "r²SCAN": 18.2, "PBEsol": 18.8, "LDA": 17.9, "HSE06": 17.6}, "static_permittivity's_principal_values": {"r²SCAN+rVV10": [14.6, 18.6, 20.3], "r²SCAN": [15.0, 18.9, 20.7], "PBEsol": [15.4, 19.5, 21.4], "LDA": [14.6, 18.6, 20.5], "HSE06": [14.8, 18.2, 19.9]}, "mean_optical_permittivity": {"r²SCAN+rVV10": 4.61, "r²SCAN": 4.58, "PBEsol": 4.99, "LDA": 5.02, "HSE06": 4.29}, "Hill_bulk_and_shear_moduli_GPa": {"r²SCAN+rVV10": [196, 101]}, "gap_eV": {"r²SCAN+rVV10": 3.43, "r²SCAN": 3.41, "PBEsol": 3.02, "LDA": 3.05, "HSE06": 4.61}, "lattice_constants_A": {"r²SCAN+rVV10": [5.264, 5.078, 5.155], "r²SCAN": [5.296, 5.1, 5.154], "PBEsol": [5.269, 5.083, 5.151], "LDA": [5.213, 5.035, 5.118], "HSE06": [5.3, 5.111, 5.147]}, "what_explains_them_in_r²SCAN+rVV10": {"angles_deg": [90.0, 90.0, 99.1], "volume_per_cation_site_A3": 34.02, "density_g_per_cm3": 9.912, "by_element": {"Al": {"coordination": 5.6, "bond_A": 1.962, "bader_charge_e": 2.6, "mean_born_charge_e": 3.5, "shift_against_O_pm_per_MV_per_cm": 0.8}, "Hf": {"coordination": 6.7, "bond_A": 2.123, "bader_charge_e": 2.72, "mean_born_charge_e": 5.14, "shift_against_O_pm_per_MV_per_cm": 0.5}, "Nb": {"coordination": 6.4, "bond_A": 2.036, "bader_charge_e": 2.88, "mean_born_charge_e": 6.09, "shift_against_O_pm_per_MV_per_cm": 0.57}, "O": {"coordination": 3.4, "bond_A": 2.116, "bader_charge_e": -1.36, "mean_born_charge_e": -2.56}}, "largest_shear_stress_that_the_held_shape_leaves_GPa": 0.5, "effective_polar_frequency_per_cm": 344, "ions'_part_of_the_permittivity_33": {"linear": 13.9, "between fields of ±1 MV/cm": 13.9}}}}, "changes": {"from": "HfO2, stress-free", "the polar phase's mean static permittivity": {"r²SCAN+rVV10": 0.9, "r²SCAN": 1.0, "PBEsol": 0.8, "LDA": 0.7, "HSE06": 1.1, "methods_agree_on_the_sign": "yes"}, "the polar phase's e33, in C/m²": {"r²SCAN+rVV10": -0.09, "r²SCAN": -0.14, "PBEsol": -0.09, "LDA": -0.07, "HSE06": -0.15, "methods_agree_on_the_sign": "yes"}, "the polar phase's d33 with its plane clamped, in pm/V": {"r²SCAN+rVV10": -0.25, "r²SCAN": -0.37, "PBEsol": -0.27, "LDA": -0.19, "HSE06": -0.42, "methods_agree_on_the_sign": "yes"}, "the tetragonal phase's mean static permittivity": {"r²SCAN+rVV10": -31.4, "r²SCAN": -92.1, "PBEsol": -55.2, "LDA": 5.8, "HSE06": -58.7, "methods_agree_on_the_sign": "no"}, "the monoclinic phase's mean static permittivity": {"r²SCAN+rVV10": 0.5, "r²SCAN": 0.6, "PBEsol": 0.6, "LDA": 0.4, "HSE06": 0.6, "methods_agree_on_the_sign": "yes"}}, "r²SCAN+rVV10_structure_of_the_polar_phase": {"cell_A": [[10.46, 0.0, 0.0], [0.0, 10.001, 0.0], [0.0, 0.0, 10.065]], "fractional_positions": {"Al": "0.9711 0.0045 0.9837", "Hf": "0.9830 0.9897 0.5025; 0.0156 0.7647 0.7577; 0.0180 0.7623 0.2481; 0.9846 0.4905 0.0002; 0.9867 0.4924 0.4978; 0.0160 0.2574 0.7477; 0.0172 0.2512 0.2445; 0.7654 0.9916 0.7511; 0.7726 0.9919 0.2458; 0.7403 0.7619 0.0036; 0.7336 0.7599 0.5002; 0.7680 0.4905 0.2502; 0.7338 0.2562 0.0006; 0.7357 0.2585 0.4986; 0.4865 0.9898 0.0000; 0.4840 0.9913 0.5009; 0.5126 0.7585 0.7489; 0.5184 0.7575 0.2509; 0.4832 0.4908 0.0027; 0.4829 0.4925 0.4993; 0.5153 0.2590 0.7510; 0.5169 0.2584 0.2511; 0.2639 0.9911 0.7545; 0.2687 0.9885 0.2516; 0.2337 0.7601 0.0031; 0.2311 0.7579 0.5029; 0.2653 0.4913 0.7516; 0.2646 0.4894 0.2498; 0.2308 0.2509 0.9996; 0.2340 0.2573 0.4992", "Nb": "0.7667 0.4926 0.7505", "O": "0.8655 0.8583 0.8749; 0.8813 0.8534 0.6258; 0.8673 0.8539 0.3739; 0.8938 0.8625 0.1193; 0.9295 0.5880 0.8166; 0.8128 0.5865 0.5758; 0.9334 0.5903 0.3211; 0.8184 0.5905 0.0709; 0.8600 0.3605 0.8696; 0.8838 0.3577 0.6250; 0.8676 0.3540 0.3735; 0.8842 0.3530 0.1214; 0.9327 0.0918 0.8213; 0.8158 0.0899 0.5715; 0.9350 0.0887 0.3236; 0.8207 0.0879 0.0627; 0.6169 0.8879 0.8748; 0.6321 0.8957 0.6257; 0.6185 0.8948 0.3755; 0.6389 0.8938 0.1253; 0.6885 0.6518 0.8138; 0.5650 0.6622 0.5682; 0.6849 0.6586 0.3210; 0.5700 0.6597 0.0677; 0.6187 0.3988 0.8731; 0.6389 0.3982 0.6289; 0.6171 0.3945 0.3772; 0.6338 0.3943 0.1253; 0.6816 0.1599 0.8205; 0.5660 0.1637 0.5682; 0.6875 0.1612 0.3163; 0.5679 0.1596 0.0696; 0.3650 0.8549 0.8761; 0.3816 0.8548 0.6273; 0.3679 0.8523 0.3771; 0.3920 0.8550 0.1251; 0.4339 0.5896 0.8207; 0.3165 0.5898 0.5718; 0.4342 0.5876 0.3185; 0.3170 0.5890 0.0713; 0.3662 0.3541 0.8764; 0.3849 0.3560 0.6257; 0.3665 0.3549 0.3759; 0.3834 0.3524 0.1259; 0.4348 0.0883 0.8189; 0.3152 0.0878 0.5700; 0.4372 0.0888 0.3209; 0.3189 0.0861 0.0686; 0.1077 0.9028 0.8904; 0.1306 0.8952 0.6329; 0.1172 0.8953 0.3817; 0.1492 0.8781 0.1394; 0.1810 0.6626 0.8203; 0.0636 0.6614 0.5733; 0.1824 0.6556 0.3262; 0.0675 0.6547 0.0709; 0.1137 0.3944 0.8733; 0.1351 0.3953 0.6233; 0.1154 0.3911 0.3727; 0.1334 0.3883 0.1226; 0.1855 0.1639 0.8146; 0.0653 0.1606 0.5688; 0.1858 0.1594 0.3175; 0.0646 0.1444 0.0645"}}, "notes_on_the_results": {"doubts": ["In r²SCAN+rVV10, r²SCAN, PBEsol and HSE06 the tetragonal cell has distorted with the cell's own period, and only 23 to 70% of the Hf and Zr that could have eight bonds keep them. That can halve its permittivity. The other methods are in a less distorted form.", "In r²SCAN+rVV10 the tetragonal cell would deform if it were wholly free, so its permittivity is only that of a held cell. The other methods weren't tested for that.", "The methods disagree widely on the tetragonal phase's mean static permittivity: from 22.6 to 62.0."]}, "run_times": ["one phase's search with PET-MAD, and its r²SCAN+rVV10 relaxations in our DFT code, 6 runs (96 atoms): 213 to 1,546 s each on 8 vCPUs (AMD EPYC).", "r²SCAN+rVV10 relaxations and responses to fields and strains, for 3 phases, in our DFT code (96 atoms): 4,782 s on 16 vCPUs (AMD EPYC).", "the phases relaxed again in r²SCAN, in our DFT code, with steps from PET-MAD (96 atoms): 235 s on 8 vCPUs (AMD EPYC).", "r²SCAN relaxations and responses to fields and strains, for 3 phases, in our DFT code (96 atoms): 2,773 s on 16 vCPUs (AMD EPYC).", "the phases relaxed again in PBEsol, in our DFT code, with steps from PET-MAD (96 atoms): 195 s on 8 vCPUs (AMD EPYC).", "PBEsol relaxations and responses to fields and strains, for 3 phases, in our DFT code (96 atoms): 1,479 s on 16 vCPUs (AMD EPYC).", "the phases relaxed again in LDA, in our DFT code, with steps from PET-MAD (96 atoms): 309 s on 8 vCPUs (AMD EPYC).", "LDA relaxations and responses to fields and strains, for 3 phases, in our DFT code (96 atoms): 1,312 s on 16 vCPUs (AMD EPYC).", "HSE06 relaxations and responses to fields and strains, for 3 phases, in our DFT code (96 atoms): 472 s on one H200."]}